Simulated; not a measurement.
{"formula": "NbCoAs", "space_group": "Pnma", "property": "relaxed structure and formation energy", "method": {"name": "r²SCAN", "program": "dft", "known_error": "On magnetic metals in our tests, it missed measured formation enthalpies by 0.08 eV per atom and volumes by 2% on average. Its competing phases and elements may have used any of our builds. Put on one zero, their energies agreed within 0.13 meV per atom in nine of ten, but about one magnetic run in fifty ended in another state."}, "notes": ["A learned potential took the relaxation's first steps, and DFT finished it. No distortion of lower symmetry was looked for, except any that an order of spins or orbitals brings, so the crystal may be unstable against one.", "The hull is built from a list of measured and predicted phases of these elements, in the same method. Most of those were relaxed by a learned potential and then loosely by DFT, which in a few left the potential's cell as it was.", "In our tests the cohesive energies of 22 transition metals missed by 0.4 eV per atom on average, and a compound carries its elements' errors in proportion.", "The states at the Fermi level are averaged over about 0.1 eV.", "The formation energy is relative to bcc Nb, ferromagnetic fcc Co (lower in r²SCAN than its usual form) and black As (not its usual form).", "Our list of phases has no other structure of this formula, so none was compared.", "r²SCAN puts the magnetic metals Cr, Fe and Co too low in energy beside many of their compounds, so one that has been made can seem unstable, most of all where that element is among its competing phases. In our tests, the formation energies of CoSb, Co₂P, Zr₂Co, HfCo₂, FeGe, FeSi and Cr₃Si lay about 0.1 to 0.2 eV per atom above measured ones, but those of Pt's alloys with Cr or Fe (CrPt₃, FePt, FePt₃ and Fe₃Pt) lay about as far below.", "r²SCAN can give a metal moments that are too large, or that the real one lacks, and can choose the wrong order."], "structure": {"cell": {"a": 6.302, "b": 3.715, "c": 7.139}, "sites": [["Nb", "4c", 0.02, 0.25, 0.1712], ["Co", "4c", 0.1462, 0.25, 0.5659], ["As", "4c", 0.28, 0.25, 0.8793]], "relaxed_in": "r²SCAN", "before_relaxation": {"source": "a calculated one from the Materials Project", "space_group": "Pnma", "cell": {"a": 6.303, "b": 3.725, "c": 7.125}, "sites": [["Nb", "4c", 0.0235, 0.25, 0.1702], ["Co", "4c", 0.1506, 0.25, 0.5639], ["As", "4c", 0.2817, 0.25, 0.8786]]}}, "values": {"formation_energy_eV_per_atom": -0.496, "energy_above_hull_meV_per_atom": 32, "cohesive_energy_eV_per_atom": 5.17, "band_gap_eV": 0.0, "states_at_fermi_level_per_eV_per_atom": 0.4, "unenhanced_sommerfeld_coefficient_mJ_per_K2_per_mol_of_atoms": 0.95, "density_g_per_cm3": 9.01, "volume_Å3_per_atom": 13.93, "magnetic_order": "ferromagnetic", "kind_of_order_is_decided_in_this_method": true, "net_moment_μB_per_formula_unit": 0.82, "dimensions_of_bonding": 3, "is_polar": false, "nearest_neighbours_Å": {"Co–As": 2.33, "Nb–As": 2.65}, "neighbours": {"Nb": "5 As (1 at 2.65, 2 at 2.67 and 2 at 2.69 Å), 6 Co (2 at 2.84, 3 at 2.90 and 1 at 2.93 Å) and 4 Nb (2 at 3.08 and 2 at 3.35 Å) [1 more As at 3.55 Å]", "Co": "4 As (2 at 2.33, 1 at 2.34 and 1 at 2.39 Å), 2 Co at 2.78 Å and 6 Nb (2 at 2.84, 3 at 2.90 and 1 at 2.93 Å) [CoAs₄ tetrahedron, angles 101 to 118°]", "As": "4 Co (2 at 2.33, 1 at 2.34 and 1 at 2.39 Å) and 5 Nb (1 at 2.65, 2 at 2.67 and 2 at 2.69 Å)"}, "lowest_mixture_of_other_formulas": [{"formula": "NbAs", "space_group": "I4_1md", "share_of_atoms": 0.667, "formation_energy_eV_per_atom": -0.792, "structure_is_from": "the Materials Project"}, {"formula": "Co", "share_of_atoms": 0.333}], "energy_above_that_mixture_meV_per_atom": 32}, "notes_on_the_results": {"notes": ["Through its 5 As, Nb shares edges with 6 Nb and 6 Co, and corners with 8 Nb (Nb–As–Nb 136 to 137°) and 8 Co. Through its 4 As, Co shares edges with 6 Nb and 2 Co, and corners with 8 Nb and 8 Co (Co–As–Co 106 to 127°).", "The relaxed crystal is itself among the listed phases, one from the Materials Project, and the Materials Project or the COD lists a sample in its space group."]}, "run_times": {"relaxation_and_ground_state": ["r²SCAN single point, 2 runs (12 atoms): 15 s (270 k-points, light settings) and 19 s (48 k-points, spin-polarised) on 4 vCPUs (AMD EPYC).", "r²SCAN single point, 12 runs (spin-polarised): from 10 s (12 atoms, 280 k-points, light settings) to 2.1 min (48 atoms, 128 k-points) on 16 vCPUs (AMD EPYC), summing to 7.2 min.", "r²SCAN relaxation, 4 runs (spin-polarised): from 17 s (12 atoms, 224 k-points, 7 steps) to 85 s (48 atoms, 54 k-points, 6 steps) on 16 vCPUs (AMD EPYC), summing to 2.9 min.", "r²SCAN single point, 9 runs (spin-polarised, light settings): from 29 s to 2.0 min (both of those: 24 atoms, 128 k-points) on 16 vCPUs (AMD EPYC), summing to 9.2 min.", "r²SCAN single point with band energies (12 atoms, 528 k-points, bands at 246 k-points, spin-polarised): 28 s on 16 vCPUs (AMD EPYC).", "Together these used 5.3 vCPU-hours."]}}